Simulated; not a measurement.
{"formula": "BaYbAgS3", "space_group": "C2/m", "property": "electric field gradients and quadrupole couplings", "method": {"name": "r²SCAN", "program": "dft", "known_error": "In our tests on 74 crystals, none a known magnet or with a U, 83 quadrupole couplings lay typically 10% from the measured ones, but small ones can be far off, and in four salts with nearly degenerate d orbitals Fe's Mössbauer splittings were mostly 1.6 to 3 times too large."}, "notes": ["Spin–orbit coupling is left out, which can move the gradients at and beside Yb. In our tests it moved some heavy elements' by next to nothing, and Bi's in Bi₂Se₃ by over half.", "The gradients are those of the magnetic state, whose order, uneven filling of the orbitals or slight distortion can give a site a gradient or an asymmetry that the structure's symmetry forbids. An NQR line leaves out the hyperfine field of that order, which would split it.", "The remaining notes are on the crystal's structure and ground state.", "r²SCAN binds trivalent Yb too weakly, by about 0.6 eV for each Yb atom beyond its usual error, and divalent YbCl₂ by 0.4, in our tests against measurement. It also puts Yb's filled 4f levels too high, which narrows the gap of a compound of divalent Yb or closes it.", "r²SCAN can give a metal moments that are too large, or that the real one lacks, and can choose the wrong order."], "caution": "Some of these results are doubtful; see the notes after them.", "structure": {"cell": {"a": 17.253, "b": 4.065, "c": 8.585, "beta": 104.03}, "sites": [["Ag", "4i", 0.007, 0, 0.7042], ["Ba", "4i", 0.3618, 0, 0.9319], ["Yb", "4i", 0.3352, 0, 0.4196], ["S", "2a", 0, 0, 0], ["S", "2d", 0, 0.5, 0.5], ["S", "4i", 0.1711, 0, 0.7981], ["S", "4i", 0.1708, 0, 0.3678]], "relaxed_in": "r²SCAN", "starting_structure": "a guess, made by putting other elements into another crystal's structure, and relaxing or resizing it with learned potentials"}, "values": {"sites": null}, "ground_state": {"method": "r²SCAN", "program": "dft", "energy_above_hull_meV_per_atom": 0, "magnetic_order": "antiferromagnetic", "kind_of_order_is_decided_in_this_method": false}, "notes_on_the_results": {"notes": ["The gradients are for atoms at rest. Vzz is the tensor's principal value of largest size, in 10²¹ V/m², and η its asymmetry. C_Q is the size of eQVzz/h, for ³³S, which has spin 3/2 and Q = −69.4 mb (Stone, IAEA, INDC(NDS)-0833, 2021). A site's number counts its element's sites in the structure's order. None is given as a value, since a gradient at S didn't settle.", "At S1, Vzz = +11.2 along c (towards a neighbouring Ag) and η = 0.18, so ³³S has C_Q = 18.8 MHz and its NQR line at 9.43 MHz. A coarser mesh of k-points changes it by 7%.", "The gradient at S2 didn't settle, since its Vzz of about −6.45 changes by 2.04 on a coarser mesh of k-points.", "The gradient at S3 didn't settle, since its Vzz of about +3.58 changes by 1.65 on a coarser mesh of k-points.", "The gradient at S4 didn't settle, since its Vzz of about +3.92 changes by 2.14 on a coarser mesh of k-points.", "By Löwdin's projections, S1's p orbital along the axis of Vzz holds 1.52 electrons, and the two across it 1.65 each on average. These counts move charge from anions to cations, so they compare only between sites with like neighbours, and to about 0.03 electron. In our tests an imbalance of under 0.2 electron followed the gradient poorly.", "Vzz at other sites: Ag −3.53, Ba −3.09 (with η = 0.85, so of unsure sign), Yb +9.99. Vzz at Yb is unsure, since the f shell may be partly filled, and this calculation can't be relied on for which of its orbitals are filled.", "At another element's site that isn't called unsure, a coarser mesh of k-points may change the gradient by up to a quarter, or by 0.04 × 10²¹ V/m² where it is small.", "The remaining notes are on the crystal's structure and ground state.", "The magnetic order is undecided, since the lowest states are too close to rank with confidence.", "With an open 4f shell on Yb, the crystal may really have a gap: in our tests r²SCAN left none in NaYbS₂, to which HSE06 gave 2.2 eV."]}, "run_times": {"this_property": ["r²SCAN single point with electric field gradients, 2 runs (24 atoms, spin-polarised): 3.5 min (144 k-points) and 8.2 min (324 k-points) on 16 vCPUs (Intel Xeon).", "r²SCAN single point (24 atoms, 144 k-points, spin-polarised): 3.2 min on 16 vCPUs (Intel Xeon).", "Together these used 4.0 vCPU-hours."]}}